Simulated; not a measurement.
{"formula": "Cs2PoBr2Cl4", "space_group": "I4/mmm", "property": "effective masses", "method": {"name": "r²SCAN+rVV10 without spin–orbit coupling or phonons, as the bare bands' conductivity masses, averaged over each edge's carriers at 300 K", "program": "The DFT code and BoltzTraP2 26.3.1", "known_error": "Without spin–orbit coupling, masses in compounds of Tl, Pb, Bi, Po or At can be far off, and in our tests on two lead chalcogenides were about four times the measured ones or more."}, "notes": ["A carrier's mass is the harmonic mean over directions.", "The distance to the next band is the least at one k-point, among the states within 0.1 eV of the edge.", "Spin–orbit coupling on its heavy atoms can change the masses markedly.", "Coordinates of k are in the reciprocal axes of the conventional cell.", "The remaining notes are on the crystal's structure and ground state.", "Nearly all the compounds of Po from which the hull is built are copies of like elements' compounds, so a missing competing phase is likelier than usual.", "Without spin–orbit coupling, the gap in r²SCAN+rVV10 of a compound of Pb, Bi or Po can be far wider than the real one, as it is in PbTe and Bi₂Te₃.", "With spin–orbit coupling a gap in r²SCAN+rVV10 is usually too narrow, so it needn't be nearer the real one than the gap without."], "caution": "Some of these results are doubtful; see the notes after them.", "values": {"electron_mass_mₑ": 0.57, "electron_masses_by_direction_mₑ": {"in the ab plane": 0.69, "along c": 0.42}, "electron_density_of_states_mass_mₑ": 1.5, "effective_density_of_conduction_states_at_300_K_per_cm3": 4.6e+19, "conduction_bottom_at": "zone-boundary point k = (0.5, 0, 0.5)", "distance_to_the_next_conduction_band_eV": 0.81, "hole_mass_mₑ": 1.6, "hole_masses_by_direction_mₑ": {"in the ab plane": 2.7, "along c": 0.86}, "hole_density_of_states_mass_mₑ": 1.9, "effective_density_of_valence_states_at_300_K_per_cm3": 6.7e+19, "valence_top_at": "zone-boundary point k = (0, 0, 1)", "distance_to_the_next_valence_band_eV": 0.6}, "structure": {"cell": {"a": 7.568, "c": 10.514}, "sites": [["Cs", "4d", 0, 0.5, 0.25], ["Po", "2a", 0, 0, 0], ["Br", "4e", 0, 0, 0.2624], ["Cl", "8h", 0.244, 0.244, 0]], "relaxed_in": "r²SCAN+rVV10", "starting_structure": "a guess, made by putting other elements into another crystal's structure, with its cell estimated from like compounds, by learned potentials and a fit to DFT's volumes"}, "ground_state": {"method": "r²SCAN+rVV10", "program": "dft", "energy_above_hull_meV_per_atom": 3, "magnetic_order": "none"}, "notes_on_the_results": {"notes": ["With spin–orbit coupling the conduction bottom is at Γ, so the electrons' masses may differ from these."]}, "run_times": {"this_property": ["r²SCAN+rVV10 single point with band energies, 2 runs (9 atoms, 3×3×3 k-mesh): 14 s (bands at 27 k-points) and 15 s (bands at 40 k-points) on 4 vCPUs (AMD EPYC).", "r²SCAN+rVV10 single point with band energies, 4 runs (9 atoms, 3×3×3 k-mesh): from 16 s (bands at 252 k-points) to 34 s (bands at 320 k-points) on 16 vCPUs (Intel Xeon), summing to 1.7 min.", "BoltzTraP2, band interpolation and Boltzmann transport (9 atoms, 5 bands, 441 irreducible k-points): 10 s on 4 vCPUs (AMD EPYC).", "Together these used 30 vCPU-minutes."]}}